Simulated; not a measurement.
{"formula": "Ti2CoIr2PdAl2", "space_group": "P-4m2", "property": "electric field gradients and quadrupole couplings", "method": {"name": "r²SCAN", "program": "dft", "known_error": "These runs use the DFT code's usual PAW data, as the ground state did."}, "notes": ["The gradients are for atoms at rest. Vzz is the tensor's principal value of largest size. A coupling is the size of eQVzz/h, for the isotope's tabulated quadrupole moment Q (Stone, IAEA, INDC(NDS)-0833, 2021). A site's number counts its element's sites in the structure's order.", "Spin–orbit coupling is left out, which can move the gradients at and beside Ir. In our tests it moved some heavy elements' by next to nothing, and Bi's in Bi₂Se₃ by over half.", "The gradients are those of the magnetic state, whose order, uneven filling of the orbitals or slight distortion can give a site a gradient or an asymmetry that the structure's symmetry forbids. Where it makes a site's atoms differ, the largest is given. An NQR line leaves out the hyperfine field of that order, which would split it.", "The remaining notes are on the crystal's structure and ground state.", "r²SCAN puts the magnetic metals Cr, Fe and Co too low in energy beside many of their compounds, so one that has been made can seem unstable, most of all where that element is among its competing phases.", "r²SCAN can give a metal moments that are too large, or that the real one lacks, and can choose the wrong order."], "caution": "Some of these results are doubtful; see the notes after them.", "values": {"sites": {"Ti": {"Vzz_1e21_V_per_m2": -0.33, "asymmetry": 0.22, "isotope": "49Ti", "quadrupole_coupling_size_MHz": 1.96, "highest_NQR_line_MHz": 0.418}, "Co": {"Vzz_1e21_V_per_m2": 0.3, "asymmetry": 0.0, "isotope": "59Co", "quadrupole_coupling_size_MHz": 3.05, "highest_NQR_line_MHz": 0.653}, "Ir1": {"Vzz_1e21_V_per_m2": 9.92, "asymmetry": 0.0, "Vzz_axis": "along c", "isotope": "191Ir", "quadrupole_coupling_size_MHz": 196, "highest_NQR_line_MHz": 97.8}, "Ir2": {"Vzz_1e21_V_per_m2": -7.91, "asymmetry": 0.0, "Vzz_axis": "along c", "isotope": "191Ir", "quadrupole_coupling_size_MHz": 156, "highest_NQR_line_MHz": 78.0}, "Pd": {"Vzz_1e21_V_per_m2": null}, "Al": {"Vzz_1e21_V_per_m2": -0.1, "asymmetry": 0.26, "isotope": "27Al", "quadrupole_coupling_size_MHz": 0.341, "highest_NQR_line_MHz": 0.101}}}, "structure": {"cell": {"a": 4.272, "c": 6.155}, "sites": [["Ti", "2g", 0, 0.5, 0.2403], ["Co", "1a", 0, 0, 0], ["Ir", "1b", 0.5, 0.5, 0], ["Ir", "1d", 0, 0, 0.5], ["Pd", "1c", 0.5, 0.5, 0.5], ["Al", "2g", 0, 0.5, 0.7553]], "relaxed_in": "r²SCAN", "starting_structure": "a calculated one from the Open Quantum Materials Database"}, "ground_state": {"method": "r²SCAN", "program": "dft", "energy_above_hull_meV_per_atom": 14, "magnetic_order": "antiferromagnetic"}, "notes_on_the_results": {"notes": ["In 10²¹ V/m², Vzz comes out as +0.23 (asymmetry 0.00) at Pd. That isn't given as a value, since it changes much with the k-points.", "At Ir1, a coarser mesh of k-points changes the gradient by 5%.", "By Löwdin's projections in the DFT code, Ir1's d orbitals hold 8.08 electrons, and dxy + dx²−y² − (dxz + dyz)/2 − dz² is −0.05, with z along the axis of Vzz; Ir2's d orbitals hold 8.12 electrons, and dxy + dx²−y² − (dxz + dyz)/2 − dz² is +0.04, with z along the axis of Vzz. These counts move charge from anions to cations, so they compare only between sites with like neighbours, and to about 0.03 electron. A positive imbalance makes Vzz more positive, but uneven p orbitals, which aren't counted, often outweigh it.", "The gradient at Ir1 and Ir2 is less sure than the known error says.", "At Ti, Co and Al, a coarser mesh of k-points may change the gradient by up to a quarter, or by 0.04 × 10²¹ V/m² where it is small."]}, "run_times": {"this_property": ["r²SCAN single point with electric field gradients (16 atoms, 864 k-points, spin-polarised): 3.4 min on 16 vCPUs (Intel Xeon).", "r²SCAN single point with electric field gradients on a coarser k-mesh as a check (16 atoms, 392 k-points, spin-polarised): 9.1 min on 4 vCPUs (Intel Xeon).", "r²SCAN single point (16 atoms, 384 k-points, spin-polarised): 68 s on 16 vCPUs (AMD EPYC).", "Together these used 1.8 vCPU-hours."]}}